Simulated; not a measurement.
{"formula": "CaYAgAl", "space_group": "F-43m", "property": "Bader charges", "method": {"name": "r²SCAN, with Bader's analysis of the density", "program": "our DFT code", "known_error": "In our tests on over 100 crystals, our DFT code's and VASP's mean charges of an element differed by 0.01 e in the median, and by about 0.3 e at most, in perchlorates, where our DFT code's match a calculation with all the electrons."}, "notes": ["A Bader charge is not an oxidation state: in a salt it's usually smaller, and in an alloy it also counts how the atoms share the space.", "Our own script averages the atoms' charges, and gives any maximum of the density on a bond between two like atoms of a non-metal or metalloid to those atoms.", "Electrons between the atoms, as in an electride, count as an atom's unless the density has a maximum there."], "values": {"mean_charges_e": {"Ca": 1.32, "Y": 1.49, "Ag": -1.31, "Al": -1.5}, "mean_basin_volumes_Å3": {"Ca": 14.2, "Y": 18.5, "Ag": 31.2, "Al": 34.1}}, "structure": {"cell": {"a": 7.323}, "sites": [["Ca", "4a", 0, 0, 0], ["Y", "4b", 0.5, 0.5, 0.5], ["Ag", "4c", 0.25, 0.25, 0.25], ["Al", "4d", 0.75, 0.75, 0.75]], "relaxed_in": "r²SCAN", "starting_structure": "a calculated one from the Alexandria database"}, "ground_state": {"method": "r²SCAN", "program": "our DFT code", "energy_above_hull_meV_per_atom": 82, "magnetic_order": "none"}, "run_times": {"this_property": ["Our DFT code, r²SCAN single point with Bader charges (4 atoms, 13×13×13 k-mesh): 10 s on 4 vCPUs (AMD EPYC)."]}}